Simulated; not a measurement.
{"material": "Hf0.5Zr0.5O2 with Si on 6.25% of the cation sites, as a (001) film at -2% biaxial strain", "wanted": "its permittivity, stiffness and piezoelectric constants", "series": ["Hf0.5Zr0.5O2 with 2 Si on cation sites, in a cell of 32 formula units, as a (001) film: the strain changes", "Fluorite oxides with 2 Si on cation sites, in a cell of 32 formula units, as a (001) film at -2% strain: the host changes", "Hf0.5Zr0.5O2 with 2 X on cation sites, in a cell of 32 formula units, as a (001) film at -2% strain: the element X changes", "Hf0.5Zr0.5O2 with n Si on cation sites, in a cell of 32 formula units, as a (001) film at -2% strain: the number n changes"], "method": "Plane-wave PAW DFT in our DFT code, at 0 K, in a neutral periodic cell of 32 formula units, Hf15Zr15Si2O64, with a smooth cutoff centred at 570 eV (510 in HSE06). Structures were searched with the learned potential PET-MAD, and relaxed on the forces of r²SCAN+rVV10. The cations are in one fixed quasi-random arrangement. The search for the tetragonal phase leans against forms in which Hf and Zr lose their eighth bond, so such a form can lie lower. The film is a bulk cell with no surfaces, whose plane is held at this strain from the same composition's stress-free polar phase (positive is tensile). It can stretch and shear out of that plane. The other phases are clamped to that plane, each in the lowest of the orientations that fit it best. One that wasn't found may last in an orientation that fits less well. Values in r²SCAN, PBEsol and LDA are each relaxed again in that functional, on its own lattice. Gaps are between the last filled and the first empty level on four k-points that include Γ, after a search for lower electronic states, and HSE06's are on the r²SCAN+rVV10 structures. Optical permittivities and Born charges are by perturbation theory, on k-points that our DFT code refines. The ions' harmonic response, the stiffness and the Berry phases are by finite differences on the k-point (¼, ¼, ¼).", "definitions": "Permittivities are relative and at fixed strain, stiffnesses are at fixed field, and piezoelectric constants are the proper ones. All are those of one domain, with no part from moving walls, hopping defects or a change of phase. Axes 1, 2 and 3 are x, y and z, which lie along or near each cell's a, b and c. In the polar phase a is the long axis, and c points along the polarisation as counted from the fluorite structure. The tetragonal phase has a cell like the fluorite's, and its fourfold axis is that of its largest shift, which is usually a. d33f is along the normal of the film, with the plane across it clamped. A mean is a third of the trace. Stiffnesses are the slopes of the stress in the strained state, and C13 is that of σ3. The effective polar frequency is that at which one vibration with all the Born charges' strength would give the ions' part of the permittivity. The shifts are means along axis 3, for a field or a strain along it, and linearity is tested only there. Coordinations are Hoppe's effective ones.", "known_errors": ["Mean errors of r²SCAN+rVV10 against measurements at room temperature, with marks that were set beforehand: monoclinic and polar fluorites' static permittivity, 17% on 4 values (mark 25%); bulk yttria-stabilised zirconia's static permittivity, 21% on 4 values (mark 20%) and 44% on 1 change with doping, which misses; doped tetragonal and cubic films' static permittivity, 41% on 6 values (mark 25%), which misses; yttria-stabilised zirconia's optical permittivity, 9% on 1 value (mark 10%).", "For HfO2 and its alloys alone, the sizes were off by these amounts: static permittivity −31 to +145% (8 values).", "For ZrO2 and its alloys alone, the sizes were off by these amounts: static permittivity −11 to +27% (6 values); optical permittivity +9% (1 value).", "Laboratories differ by up to about half on these permittivities. Stiffnesses, piezoelectric constants, strained films and uncompensated vacancies weren't checked against measurements.", "Against denser k-meshes, in one or two doped cells, the semilocal permittivities, stiffnesses and e33 moved by 0.2% at most, and the shears' e by under 2%, but the one k-point splits tetragonal HfO2's two equal principal values by up to 6%.", "In 16 polar cells VASP, along our DFT code's patterns of shifts, differed on average by 2.9% in the ions' part of ε33, 3.7% in e33 and 0.6% in C33.", "In 3 doped hafnias, the standard deviation between two or three quasi-random arrangements was 0 to 2% in the monoclinic phase's mean static permittivity, 1 to 5% in the polar one's, 18 to 39% in the tetragonal one's and 7 to 43% in e33.", "In 5 doped zirconias, the standard deviation between two or three quasi-random arrangements was 0 to 1% in the monoclinic phase's mean static permittivity, 1 to 10% in the polar one's, 2 to 7% in the tetragonal one's and 3 to 32% in e33."], "doubts": ["Some of these results are doubtful; see the notes after them."], "phases": {"polar orthorhombic (Pca2₁)": {"mean_static_permittivity": {"r²SCAN+rVV10": 23.7, "r²SCAN": 24.2, "PBEsol": 26.2, "LDA": 24.3}, "static_permittivity_normal_to_the_film": {"r²SCAN+rVV10": 28.7, "r²SCAN": 29.0, "PBEsol": 31.3, "LDA": 28.8}, "static_permittivity_11_22_33": {"r²SCAN+rVV10": [18.0, 24.5, 28.7], "r²SCAN": [18.4, 25.1, 29.0], "PBEsol": [19.8, 27.4, 31.3], "LDA": [18.8, 25.2, 28.8]}, "mean_optical_permittivity": {"r²SCAN+rVV10": 4.8, "r²SCAN": 4.77, "PBEsol": 5.25, "LDA": 5.25}, "e33_C_per_m2": {"r²SCAN+rVV10": -1.21, "r²SCAN": -1.14, "PBEsol": -1.41, "LDA": -1.49}, "e31_C_per_m2": {"r²SCAN+rVV10": -1.36, "r²SCAN": -1.61, "PBEsol": -2.15, "LDA": -1.62}, "e32_C_per_m2": {"r²SCAN+rVV10": -1.76, "r²SCAN": -1.59, "PBEsol": -2.29, "LDA": -2.19}, "e15_C_per_m2": {"r²SCAN+rVV10": -0.17, "r²SCAN": -0.3, "PBEsol": -0.35, "LDA": -0.21}, "e24_C_per_m2": {"r²SCAN+rVV10": 1.02, "r²SCAN": 0.94, "PBEsol": 0.96, "LDA": 1.02}, "d33f_pm_per_V": {"r²SCAN+rVV10": -3.37, "r²SCAN": -3.07, "PBEsol": -3.55, "LDA": -3.52}, "C11_C22_C33_GPa": {"r²SCAN+rVV10": [375, 387, 415], "r²SCAN": [353, 395, 415], "PBEsol": [362, 379, 403], "LDA": [408, 401, 424]}, "C23_C13_C12_GPa": {"r²SCAN+rVV10": [136, 118, 159], "r²SCAN": [142, 109, 154], "PBEsol": [147, 118, 156], "LDA": [157, 139, 181]}, "C44_C55_C66_GPa": {"r²SCAN+rVV10": [76, 51, 114], "r²SCAN": [80, 42, 110], "PBEsol": [81, 66, 117], "LDA": [86, 81, 131]}, "gap_eV": {"r²SCAN+rVV10": 4.4, "r²SCAN": 4.41, "PBEsol": 3.95, "LDA": 3.93, "HSE06": 5.54}, "lattice_constants_A": {"r²SCAN+rVV10": [5.188, 4.922, 5.105], "r²SCAN": [5.213, 4.934, 5.116], "PBEsol": [5.177, 4.918, 5.086], "LDA": [5.122, 4.88, 5.049]}, "what_explains_them_in_r²SCAN+rVV10": {"angles_deg": [90.0, 90.7, 90.0], "volume_per_cation_site_A3": 32.59, "density_g_per_cm3": 8.162, "by_element": {"Si": {"coordination": 4.9, "bond_A": 1.739, "bader_charge_e": 3.3, "mean_born_charge_e": 4.2, "shift_against_O_pm_per_MV_per_cm": 0.37, "shift_against_O_pm_per_percent_of_strain": 1.19}, "Hf": {"coordination": 6.5, "bond_A": 2.108, "bader_charge_e": 2.72, "mean_born_charge_e": 5.23, "shift_against_O_pm_per_MV_per_cm": 1.07, "shift_against_O_pm_per_percent_of_strain": -1.11}, "Zr": {"coordination": 6.6, "bond_A": 2.122, "bader_charge_e": 2.69, "mean_born_charge_e": 5.3, "shift_against_O_pm_per_MV_per_cm": 0.96, "shift_against_O_pm_per_percent_of_strain": -0.97}, "O": {"coordination": 3.1, "bond_A": 2.07, "bader_charge_e": -1.37, "mean_born_charge_e": -2.6}}, "mean_stress_in_the_plane_GPa": -8.7, "anions'_mean_polar_shift_A": 0.238, "effective_polar_frequency_per_cm": 305, "ions'_part_of_the_permittivity_33": {"linear": 23.9, "between fields of ±1 MV/cm": 24.0}, "with_the_ions_clamped": {"e33_C_per_m2": 0.59, "C33_GPa": 482}, "ions'_part_of_e33_C_per_m2": {"linear": -1.8, "between strains of ±0.5%": -1.8}}, "second_code": {"method": "VASP 6.6.1, in r²SCAN+rVV10 at 600 eV on a shifted 2×2×2 k-mesh, from its own forces, stresses and Berry phases at our DFT code's structure, with the ions free only along our DFT code's patterns of shifts", "ions'_part_of_the_permittivity_33": {"our DFT code": 23.88, "VASP": 23.54}, "e33_C_per_m2": {"our DFT code": -1.21, "VASP": -1.28}, "C33_GPa": {"our DFT code": 415, "VASP": 417}}}, "tetragonal (P4₂/nmc)": {"orientation": "It has its fourfold axis along the film's normal.", "mean_static_permittivity": {"r²SCAN+rVV10": 25.1, "r²SCAN": 25.1, "PBEsol": 25.5, "LDA": 26.0}, "static_permittivity_normal_to_the_film": {"r²SCAN+rVV10": 20.0, "r²SCAN": 20.6, "PBEsol": 20.9, "LDA": 20.2}, "static_permittivity's_principal_values": {"r²SCAN+rVV10": [19.8, 26.1, 29.5], "r²SCAN": [20.3, 24.4, 30.5], "PBEsol": [20.6, 26.8, 29.0], "LDA": [19.6, 26.7, 31.6]}, "mean_optical_permittivity": {"r²SCAN+rVV10": 4.77, "r²SCAN": 4.74, "PBEsol": 5.17, "LDA": 5.19}, "gap_eV": {"r²SCAN+rVV10": 4.58, "r²SCAN": 4.56, "PBEsol": 4.05, "LDA": 4.07, "HSE06": 5.75}, "lattice_constants_A": {"r²SCAN+rVV10": [5.188, 4.922, 5.232], "r²SCAN": [5.213, 4.934, 5.251], "PBEsol": [5.177, 4.918, 5.224], "LDA": [5.122, 4.88, 5.168]}, "share_of_Hf_and_Zr_with_eight_bonds_of_those_that_vacancies_allow": {"r²SCAN+rVV10": 0.4, "r²SCAN": 0.27, "PBEsol": 0.4, "LDA": 0.43}, "what_explains_them_in_r²SCAN+rVV10": {"angles_deg": [85.9, 89.1, 90.0], "volume_per_cation_site_A3": 33.31, "density_g_per_cm3": 7.985, "by_element": {"Si": {"coordination": 4.0, "bond_A": 1.665, "bader_charge_e": 3.31, "mean_born_charge_e": 3.92, "shift_against_O_pm_per_MV_per_cm": 0.37}, "Hf": {"coordination": 6.3, "bond_A": 2.113, "bader_charge_e": 2.73, "mean_born_charge_e": 5.2, "shift_against_O_pm_per_MV_per_cm": 0.54}, "Zr": {"coordination": 6.6, "bond_A": 2.141, "bader_charge_e": 2.69, "mean_born_charge_e": 5.28, "shift_against_O_pm_per_MV_per_cm": 0.66}, "O": {"coordination": 3.0, "bond_A": 2.07, "bader_charge_e": -1.37, "mean_born_charge_e": -2.58}}, "mean_stress_in_the_plane_GPa": -1.1, "anions'_mean_tetragonal_shift_along_a_b_c_A": [0.01, 0.03, 0.34], "effective_polar_frequency_per_cm": 288, "ions'_part_of_the_permittivity_33": {"linear": 15.3, "between fields of ±1 MV/cm": 15.4}}}, "monoclinic (P2₁/c)": {"orientation": "It has its long axis (when stress-free) along the film's normal and its twofold axis in the film's plane.", "mean_static_permittivity": {"r²SCAN+rVV10": 19.4, "r²SCAN": 19.3, "PBEsol": 19.6, "LDA": 18.4}, "static_permittivity_normal_to_the_film": {"r²SCAN+rVV10": 17.3, "r²SCAN": 17.4, "PBEsol": 17.8, "LDA": 16.8}, "static_permittivity's_principal_values": {"r²SCAN+rVV10": [16.4, 18.5, 23.5], "r²SCAN": [16.3, 18.3, 23.2], "PBEsol": [17.0, 18.5, 23.2], "LDA": [16.3, 17.4, 21.4]}, "mean_optical_permittivity": {"r²SCAN+rVV10": 4.64, "r²SCAN": 4.61, "PBEsol": 5.04, "LDA": 5.05}, "gap_eV": {"r²SCAN+rVV10": 4.56, "r²SCAN": 4.61, "PBEsol": 4.0, "LDA": 4.0, "HSE06": 5.72}, "lattice_constants_A": {"r²SCAN+rVV10": [5.188, 4.922, 5.404], "r²SCAN": [5.213, 4.934, 5.426], "PBEsol": [5.177, 4.918, 5.398], "LDA": [5.122, 4.88, 5.352]}, "what_explains_them_in_r²SCAN+rVV10": {"angles_deg": [90.4, 99.6, 90.0], "volume_per_cation_site_A3": 34.02, "density_g_per_cm3": 7.819, "by_element": {"Si": {"coordination": 4.7, "bond_A": 1.734, "bader_charge_e": 3.3, "mean_born_charge_e": 4.12, "shift_against_O_pm_per_MV_per_cm": 0.39}, "Hf": {"coordination": 6.4, "bond_A": 2.108, "bader_charge_e": 2.72, "mean_born_charge_e": 5.18, "shift_against_O_pm_per_MV_per_cm": 0.45}, "Zr": {"coordination": 6.4, "bond_A": 2.119, "bader_charge_e": 2.68, "mean_born_charge_e": 5.26, "shift_against_O_pm_per_MV_per_cm": 0.52}, "O": {"coordination": 3.1, "bond_A": 2.07, "bader_charge_e": -1.37, "mean_born_charge_e": -2.57}}, "mean_stress_in_the_plane_GPa": -4.1, "effective_polar_frequency_per_cm": 339, "ions'_part_of_the_permittivity_33": {"linear": 12.7, "between fields of ±1 MV/cm": 12.7}}}}, "r²SCAN+rVV10_structure_of_the_polar_phase": {"cell_A": [[10.376, 0.0, 0.0], [0.0, 9.845, 0.0], [-0.134, -0.003, 10.209]], "fractional_positions": {"Si": "0.9500 0.0345 0.0167; 0.7865 0.5048 0.7349", "Hf": "0.9863 0.9860 0.4939; 0.0184 0.7616 0.2380; 0.9909 0.4940 0.5038; 0.0105 0.2349 0.7354; 0.7377 0.7579 0.4962; 0.7396 0.2694 0.5202; 0.5177 0.7431 0.7468; 0.5209 0.7538 0.2466; 0.4725 0.4887 0.0058; 0.4845 0.4938 0.5033; 0.5129 0.2556 0.7539; 0.2728 0.9898 0.2484; 0.2347 0.7609 0.9995; 0.2348 0.7597 0.4983; 0.2263 0.2476 0.9962", "Zr": "0.0166 0.7649 0.7540; 0.9792 0.4901 0.9900; 0.0164 0.2583 0.2537; 0.7628 0.9877 0.7532; 0.7607 0.0001 0.2494; 0.7379 0.7459 0.9869; 0.7728 0.4910 0.2591; 0.7245 0.2735 0.0003; 0.4942 0.9895 0.9996; 0.4878 0.9886 0.5031; 0.5198 0.2617 0.2605; 0.2674 0.9812 0.7571; 0.2572 0.4886 0.7479; 0.2632 0.4889 0.2496; 0.2423 0.2539 0.4986", "O": "0.8588 0.8445 0.8599; 0.8841 0.8584 0.6140; 0.8649 0.8545 0.3615; 0.9167 0.8918 0.1011; 0.9247 0.5881 0.8070; 0.8149 0.5905 0.5822; 0.9357 0.5956 0.3328; 0.8265 0.6043 0.0902; 0.8214 0.3911 0.8692; 0.8886 0.3746 0.6405; 0.8722 0.3523 0.3851; 0.8837 0.3573 0.1226; 0.9307 0.0892 0.8618; 0.8439 0.1149 0.6093; 0.9310 0.0928 0.3280; 0.8186 0.1054 0.0779; 0.6140 0.8787 0.8684; 0.6388 0.8941 0.6210; 0.6168 0.8945 0.3707; 0.6525 0.8826 0.1191; 0.6871 0.6263 0.8084; 0.5679 0.6640 0.5635; 0.6845 0.6568 0.3234; 0.5673 0.6557 0.0645; 0.5809 0.3683 0.8981; 0.6537 0.4053 0.6563; 0.6234 0.3971 0.3933; 0.6307 0.4013 0.1375; 0.6762 0.1462 0.8385; 0.5799 0.1605 0.5822; 0.6873 0.1598 0.3442; 0.5769 0.1470 0.0977; 0.3711 0.8443 0.8759; 0.3857 0.8486 0.6266; 0.3698 0.8516 0.3748; 0.3994 0.8589 0.1250; 0.4287 0.5834 0.8212; 0.3174 0.5887 0.5705; 0.4359 0.5873 0.3206; 0.3132 0.5905 0.0769; 0.3436 0.3541 0.8757; 0.3907 0.3544 0.6257; 0.3701 0.3570 0.3777; 0.3809 0.3461 0.1269; 0.4309 0.0892 0.8279; 0.3245 0.0878 0.5763; 0.4345 0.0937 0.3308; 0.3191 0.0850 0.0675; 0.1198 0.8925 0.8791; 0.1337 0.8953 0.6248; 0.1174 0.8956 0.3761; 0.1581 0.8719 0.1406; 0.1727 0.6472 0.8315; 0.0731 0.6584 0.5776; 0.1808 0.6575 0.3244; 0.0656 0.6535 0.0693; 0.0897 0.3735 0.8695; 0.1349 0.3844 0.6221; 0.1182 0.3954 0.3750; 0.1313 0.3837 0.1196; 0.1788 0.1529 0.8136; 0.0744 0.1538 0.5630; 0.1861 0.1598 0.3168; 0.0637 0.1315 0.0767"}}, "notes_on_the_results": {"doubts": ["The polar phase's softest strain has a modulus of 47 GPa in r²SCAN+rVV10, 43 GPa in r²SCAN, 70 GPa in PBEsol and 85 GPa in LDA, so the constants d that involve it are uncertain.", "In every method the tetragonal cell has distorted with the cell's own period, and only 27 to 43% of the Hf and Zr that could have eight bonds keep them. That can halve its permittivity.", "In every method the monoclinic cell lies 30 to 33% of the way from the pure phase to the tetragonal phase, so its permittivity can be far from an undistorted one's."]}, "run_times": ["one phase's search with PET-MAD, and its r²SCAN+rVV10 relaxations in our DFT code, 3 runs (96 atoms): 593 to 823 s each on 4 vCPUs (AMD EPYC).", "one phase's search with PET-MAD, and its r²SCAN+rVV10 relaxations in our DFT code, 3 runs (96 atoms): 344 to 672 s each on 8 vCPUs (AMD EPYC).", "one phase's r²SCAN+rVV10 relaxations in our DFT code as a clamped film, with starts and steps from PET-MAD, 3 runs (96 atoms): 233 to 634 s each on 8 vCPUs (Intel Xeon).", "r²SCAN+rVV10 relaxations and responses to fields and strains, for 3 phases, in our DFT code (96 atoms): 4,204 s on 16 vCPUs (Intel Xeon).", "the phases relaxed again in r²SCAN, in our DFT code, with steps from PET-MAD (96 atoms): 735 s on 8 vCPUs (Intel Xeon).", "r²SCAN relaxations and responses to fields and strains, for 3 phases, in our DFT code (96 atoms): 4,960 s on 16 vCPUs (Intel Xeon).", "the phases relaxed again in PBEsol, in our DFT code, with steps from PET-MAD (96 atoms): 597 s on 8 vCPUs (Intel Xeon).", "PBEsol relaxations and responses to fields and strains, for 3 phases, in our DFT code (96 atoms): 4,043 s on 16 vCPUs (Intel Xeon).", "the phases relaxed again in LDA, in our DFT code, with steps from PET-MAD (96 atoms): 231 s on 8 vCPUs (Intel Xeon).", "LDA relaxations and responses to fields and strains, for 3 phases, in our DFT code (96 atoms): 894 s on 16 vCPUs (AMD EPYC).", "HSE06 single points in our DFT code, with a search for lower electronic states (96 atoms): 1,499 s on 16 vCPUs (Intel Xeon)."]}